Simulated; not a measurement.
{"material": "amorphous SiO₂/largely crystalline HfO₂ with an oxide layer of 50% Lu and 50% Mo", "family": "dipole layers between amorphous silica and largely crystalline hafnia", "design": {"dopant": "Lu", "codopant": "Mo", "share": 50}, "added_cations_1e14_per_cm2": {"Lu": 3.63, "Mo": 3.63}, "method": "Learned potentials made this structure. NEP89 quenched the two films, and PET-MAD relaxed them, and then, with every mass set to 25 u, melted the middle of the stack at 5000 K, held it at 3200 K for 4.5 ps, cooled it to 1400 K in 9 ps and then to 100 K, and relaxed it. r²SCAN at 500 eV (PAW, Γ point, dipole correction) then relaxed it for up to 12 steps, towards 0.12 eV/Å. Atoms tagged 0 stayed where the potentials put them, and those tagged 2 moved as one body. The undoped stacks' and crystalline oxides' values were calculated beforehand in the DFT code, with the same PAW files. A threshold shift is the vacuum step of a blank, which is the same stack with a layer of HfO₂, less this stack's.", "check_against_measurements": "This method missed its check: for six elements, differences between mean shifts were 0.32 V off, where 0.25 was allowed and predicting no change gives 0.44. That supports a large change's direction, and not its size. The other quantities are unchecked. No measured shift was compared for Lu. No measured shift was compared for Mo.", "limits": "There is no silicon channel, gate metal or fixed charge, and the layer was put at the interface by hand. The potentials have no explicit long-range electrostatics. PET-MAD's energies favour large dipoles more than r²SCAN's do, so it probably exaggerates differences between layers. The slab's free faces can set its gap. The melt's height is fixed by an assumed volume for each oxide, which the added thickness mostly repeats.", "note": "This is one small glass. Its step scatters from glass to glass by 0.6 to 1.2 V, depending on the layer, so only the mean of many is a prediction. A state's shares are as the DFT code divides it among the atoms, and another division would give other shares.", "zero_of_the_shifts": "The blank only adds HfO₂ to HfO₂, which should shift nothing, yet its vacuum step lies 0.26 ± 0.05 V from that of the stack with no layer, for an unknown cause. So the zero of these shifts is unsure by about that much, and those from the blank were mostly more negative than the measured ones. This layer's mean shift is negative from the blank and positive from the stack with no layer, so the calculation doesn't show which way it moves a threshold.", "threshold_shift_of_all_cells_V": {"mean": -0.122, "standard_error": 0.081, "cells": 127, "mean_from_the_stack_with_no_layer": 0.147}, "r2SCAN": {"vacuum_step_hafnia_less_silica_eV": -0.924, "slab_gap_eV": 1.698, "highest_filled_state_shares": {"O": 0.92, "Si": 0.02, "Hf": 0.0, "Mo": 0.0, "Lu": 0.05}, "lowest_empty_state_shares": {"O": 0.38, "Si": 0.0, "Hf": 0.05, "Mo": 0.57, "Lu": 0.0}, "threshold_shift_V": -0.427, "largest_force_left_eV_per_angstrom": 0.111, "dopants": {"Lu": {"effective_coordination_number": 5.38, "oxygen_bond_angstrom": 2.214, "share_of_its_oxygens_on_Si": 0.5, "share_of_its_oxygens_on_Hf": 0.25}, "Mo": {"effective_coordination_number": 3.96, "oxygen_bond_angstrom": 1.789, "share_of_its_oxygens_on_Si": 0.0, "share_of_its_oxygens_on_Hf": 0.65}}, "Si_O_Si_bridges": 42, "oxygens_on_one_Si": 12, "O_O_bonds": 0}, "structure_from_the_learned_potentials": {"cell_angstrom": [10.5, 10.5, 30.0], "elements": "O O O O Si O O Si O Si O Si O O O O O Si Si O O Si Si Si O Si O O O Si O O O Si Si O O O Si O Si O O Si O Si O O Si O O O O O Si O O O O O O Si O Si Si O O O Si O O Si O O Hf O O O O O Hf O Hf Hf O O O Hf Hf O Hf Hf O O Hf Hf O O O O O O O O O Hf O O Hf Hf O O O O O O O Hf O O O Hf Hf Hf O Hf Hf O O O Hf O O O Hf O O O Hf O Hf O Hf O O O O Mo O O Lu O Mo Lu O O O Lu O O Mo O Mo O O Lu O O O O", "tags": "11101010110011101010101001111111010100000111000000000001100111001111000111221212221211212222211111112212122121221211212111211122221221122111212211111111111111111111111111", "positions_angstrom": [[4.76, 3.887, 11.239], [7.978, 8.245, 9.996], [6.938, 1.775, 12.276], [5.884, 2.443, 5.722], [0.972, 4.776, 13.865], [0.564, 1.267, 5.637], [3.608, 1.196, 16.455], [8.22, 1.629, 8.522], [8.741, 5.871, 9.388], [4.16, 5.235, 10.628], [4.979, 0.571, 7.487], [3.121, 4.092, 7.905], [7.376, 9.008, 12.535], [1.65, 9.919, 10.052], [2.205, 8.302, 12.528], [8.508, 2.124, 5.482], [9.568, 2.377, 12.165], [9.2, 8.319, 6.099], [1.798, 8.458, 9.253], [8.0, 7.351, 5.493], [5.165, 0.273, 10.203], [5.835, 0.018, 8.74], [8.502, 8.309, 11.599], [1.862, 1.843, 8.999], [3.276, 1.653, 5.853], [4.824, 7.743, 9.138], [8.302, 1.983, 10.045], [3.294, 4.91, 9.275], [3.172, 5.938, 11.68], [1.89, 6.905, 11.863], [7.821, 4.21, 11.376], [1.396, 7.245, 10.233], [7.012, 6.582, 7.77], [8.89, 5.38, 10.925], [3.934, 6.487, 6.392], [3.528, 8.772, 9.61], [9.583, 1.3, 7.719], [5.411, 6.386, 5.697], [4.66, 1.943, 6.672], [0.157, 7.94, 5.45], [6.974, 6.236, 6.169], [1.302, 3.518, 12.779], [3.272, 1.502, 9.694], [8.093, 2.611, 11.528], [1.915, 0.639, 7.908], [9.534, 1.0, 6.115], [1.792, 3.168, 8.037], [2.84, 7.321, 5.532], [8.152, 7.243, 8.73], [7.395, 0.229, 8.334], [2.162, 9.77, 5.646], [4.149, 7.168, 7.833], [7.429, 4.682, 5.85], [3.195, 5.057, 6.617], [1.643, 8.293, 6.03], [0.921, 2.188, 10.32], [5.139, 6.545, 10.16], [9.048, 9.944, 5.848], [7.467, 2.858, 7.764], [8.735, 6.675, 11.879], [3.25, 0.3, 11.857], [6.238, 9.946, 17.498], [4.41, 3.12, 7.761], [1.981, 0.748, 6.262], [3.373, 10.446, 10.308], [0.936, 6.09, 12.884], [5.843, 8.876, 8.687], [2.208, 4.778, 14.958], [7.337, 3.072, 6.156], [9.196, 7.953, 7.702], [1.437, 8.235, 7.626], [0.336, 3.174, 11.518], [8.931, 3.388, 18.611], [2.35, 8.732, 18.797], [2.202, 0.465, 24.122], [0.45, 6.864, 24.546], [5.052, 0.8, 13.883], [2.206, 9.712, 22.538], [8.832, 9.734, 15.189], [5.703, 9.719, 22.534], [9.201, 0.466, 24.12], [5.703, 7.192, 22.735], [9.109, 9.88, 20.433], [5.702, 0.469, 24.119], [4.061, 0.415, 20.674], [5.382, 0.453, 18.507], [5.702, 1.942, 22.729], [0.546, 2.596, 18.727], [7.453, 8.306, 23.018], [7.453, 4.424, 24.491], [5.702, 5.719, 24.123], [0.454, 3.052, 23.02], [3.954, 4.423, 24.495], [8.394, 1.68, 14.798], [9.085, 4.51, 20.379], [1.823, 8.421, 16.872], [6.465, 5.342, 18.429], [10.421, 1.91, 16.774], [8.045, 7.155, 17.036], [0.452, 9.089, 20.9], [0.452, 4.422, 24.492], [9.203, 7.187, 22.726], [0.342, 0.924, 14.026], [7.456, 6.866, 24.545], [7.498, 3.184, 20.809], [7.453, 3.056, 23.018], [2.202, 7.185, 22.732], [7.792, 10.475, 17.614], [3.951, 8.304, 23.022], [3.95, 1.971, 19.302], [7.453, 9.674, 24.493], [0.451, 9.671, 24.489], [2.507, 0.028, 14.25], [2.202, 1.935, 22.731], [7.365, 5.783, 20.717], [3.812, 8.353, 20.76], [3.95, 6.864, 24.55], [5.825, 4.442, 20.414], [9.204, 1.938, 22.731], [7.41, 8.482, 20.845], [7.256, 0.501, 20.412], [2.553, 4.633, 16.878], [3.952, 3.055, 23.02], [5.719, 9.744, 20.363], [0.282, 3.386, 20.594], [2.224, 9.952, 20.461], [2.202, 5.715, 24.124], [5.702, 4.47, 22.536], [3.952, 1.615, 24.546], [3.954, 9.673, 24.495], [7.685, 1.802, 18.852], [7.451, 1.616, 24.544], [9.2, 9.715, 22.535], [0.495, 9.862, 16.666], [9.222, 8.706, 16.896], [9.203, 4.464, 22.534], [0.452, 1.613, 24.55], [2.683, 3.154, 18.274], [7.674, 7.072, 19.123], [5.863, 9.907, 15.932], [9.202, 5.718, 24.118], [9.136, 8.61, 18.919], [0.453, 8.301, 23.017], [2.205, 4.464, 22.539], [4.618, 4.203, 16.488], [9.877, 9.131, 11.785], [6.103, 8.626, 18.537], [6.294, 4.077, 17.051], [6.968, 2.417, 16.938], [7.392, 4.824, 15.948], [4.828, 1.885, 11.881], [4.151, 3.18, 20.862], [3.923, 0.054, 15.213], [1.16, 10.044, 12.393], [10.319, 4.571, 10.889], [4.375, 5.882, 19.962], [1.677, 6.283, 20.234], [9.515, 5.379, 16.641], [9.337, 5.956, 19.056], [0.206, 7.268, 16.538], [9.827, 0.902, 15.411], [5.74, 3.014, 18.92], [3.038, 6.956, 19.561], [2.823, 6.509, 17.698], [3.465, 8.837, 15.905], [7.114, 0.031, 13.911], [10.133, 4.722, 14.732], [1.901, 1.11, 19.441], [9.595, 1.037, 19.411], [0.7, 4.376, 17.542]]}, "structure_after_r2SCAN": {"cell_angstrom": [10.5, 10.5, 30.0], "elements": "O O O O Si O O Si O Si O Si O O O O O Si Si O O Si Si Si O Si O O O Si O O O Si Si O O O Si O Si O O Si O Si O O Si O O O O O Si O O O O O O Si O Si Si O O O Si O O Si O O Hf O O O O O Hf O Hf Hf O O O Hf Hf O Hf Hf O O Hf Hf O O O O O O O O O Hf O O Hf Hf O O O O O O O Hf O O O Hf Hf Hf O Hf Hf O O O Hf O O O Hf O O O Hf O Hf O Hf O O O O Mo O O Lu O Mo Lu O O O Lu O O Mo O Mo O O Lu O O O O", "tags": "11101010110011101010101001111111010100000111000000000001100111001111000111221212221211212222211111112212122121221211212111211122221221122111212211111111111111111111111111", "positions_angstrom": [[4.816, 3.884, 11.186], [7.951, 8.238, 9.975], [6.899, 1.782, 12.243], [5.884, 2.443, 5.722], [1.078, 4.6, 13.652], [0.564, 1.267, 5.637], [3.776, 0.888, 16.582], [8.22, 1.629, 8.522], [8.749, 5.87, 9.363], [4.214, 5.236, 10.596], [4.979, 0.571, 7.487], [3.121, 4.092, 7.905], [7.348, 8.958, 12.44], [1.678, 9.89, 10.026], [2.181, 8.221, 12.596], [8.508, 2.124, 5.482], [9.529, 2.395, 12.137], [9.2, 8.319, 6.099], [1.834, 8.432, 9.238], [8.0, 7.351, 5.493], [5.157, 0.272, 10.191], [5.835, 0.018, 8.74], [8.508, 8.278, 11.551], [1.862, 1.843, 8.999], [3.276, 1.653, 5.853], [4.86, 7.734, 9.118], [8.275, 1.992, 10.039], [3.304, 4.915, 9.271], [3.267, 5.963, 11.667], [1.936, 6.856, 11.835], [7.794, 4.23, 11.355], [1.449, 7.218, 10.219], [7.012, 6.582, 7.77], [8.894, 5.36, 10.891], [3.934, 6.487, 6.392], [3.557, 8.754, 9.601], [9.583, 1.3, 7.719], [5.411, 6.386, 5.697], [4.66, 1.943, 6.672], [0.157, 7.94, 5.45], [6.974, 6.236, 6.169], [1.416, 3.394, 12.53], [3.246, 1.516, 9.747], [8.054, 2.634, 11.512], [1.915, 0.639, 7.908], [9.534, 1.0, 6.115], [1.792, 3.168, 8.037], [2.84, 7.321, 5.532], [8.152, 7.243, 8.73], [7.395, 0.229, 8.334], [2.162, 9.77, 5.646], [4.149, 7.168, 7.833], [7.429, 4.682, 5.85], [3.195, 5.057, 6.617], [1.643, 8.293, 6.03], [0.808, 2.086, 10.219], [5.202, 6.53, 10.12], [9.048, 9.944, 5.848], [7.467, 2.858, 7.764], [8.768, 6.657, 11.849], [3.282, 0.214, 11.852], [6.448, 9.694, 17.186], [4.41, 3.12, 7.761], [1.981, 0.748, 6.262], [3.392, 10.426, 10.292], [0.966, 5.964, 12.758], [5.851, 8.881, 8.655], [2.347, 4.595, 14.675], [7.337, 3.072, 6.156], [9.196, 7.953, 7.702], [1.437, 8.235, 7.626], [0.294, 3.101, 11.404], [9.052, 3.14, 18.254], [2.478, 8.465, 18.404], [2.323, 0.155, 23.734], [0.571, 6.553, 24.158], [5.056, 0.802, 13.863], [2.327, 9.402, 22.15], [8.954, 9.546, 14.846], [5.824, 9.409, 22.146], [9.322, 0.156, 23.732], [5.824, 6.882, 22.347], [9.254, 9.582, 20.041], [5.823, 0.159, 23.73], [4.188, 0.092, 20.239], [5.706, 0.244, 18.225], [5.823, 1.632, 22.34], [0.703, 2.341, 18.426], [7.574, 7.996, 22.63], [7.574, 4.113, 24.103], [5.823, 5.408, 23.735], [0.575, 2.741, 22.632], [4.075, 4.112, 24.107], [8.48, 1.544, 14.618], [9.19, 4.239, 20.016], [1.946, 8.12, 16.488], [6.555, 5.077, 18.042], [10.561, 1.629, 16.529], [8.156, 6.873, 16.66], [0.582, 8.785, 20.512], [0.574, 4.111, 24.103], [9.324, 6.877, 22.337], [0.393, 0.908, 13.769], [7.577, 6.556, 24.157], [7.609, 2.879, 20.415], [7.574, 2.745, 22.629], [2.324, 6.874, 22.344], [8.005, 10.187, 17.261], [4.072, 7.994, 22.634], [4.08, 1.652, 18.87], [7.574, 9.363, 24.105], [0.572, 9.361, 24.101], [2.525, 0.08, 14.263], [2.324, 1.624, 22.342], [7.472, 5.484, 20.336], [3.929, 8.046, 20.384], [4.071, 6.554, 24.162], [5.916, 4.147, 20.034], [9.325, 1.627, 22.342], [7.549, 8.173, 20.464], [7.434, 0.204, 20.111], [2.682, 4.374, 16.586], [4.073, 2.745, 22.632], [5.886, 9.477, 20.011], [0.389, 3.117, 20.273], [2.344, 9.664, 20.071], [2.323, 5.405, 23.735], [5.823, 4.16, 22.148], [4.073, 1.304, 24.158], [4.075, 9.362, 24.107], [7.812, 1.54, 18.551], [7.572, 1.306, 24.156], [9.321, 9.405, 22.147], [0.628, 9.561, 16.299], [9.359, 8.407, 16.504], [9.324, 4.154, 22.146], [0.573, 1.302, 24.161], [2.795, 2.946, 18.018], [7.786, 6.786, 18.745], [5.978, 9.711, 15.654], [9.323, 5.407, 23.729], [9.262, 8.317, 18.52], [0.574, 7.99, 22.629], [2.326, 4.153, 22.151], [4.709, 3.869, 16.084], [9.882, 9.098, 11.701], [6.237, 8.365, 18.176], [6.38, 3.782, 16.689], [7.074, 2.124, 16.631], [7.485, 4.515, 15.582], [4.785, 1.902, 11.89], [4.292, 2.845, 20.481], [3.983, -0.065, 15.133], [1.185, 9.974, 12.315], [10.293, 4.512, 10.801], [4.455, 5.57, 19.608], [1.773, 6.059, 19.844], [9.588, 5.079, 16.369], [9.458, 5.692, 18.702], [0.33, 6.963, 16.187], [9.904, 0.7, 15.159], [5.823, 2.774, 18.528], [3.165, 6.687, 19.185], [2.982, 6.262, 17.319], [3.599, 8.644, 15.553], [7.128, -0.022, 13.806], [10.236, 4.421, 14.479], [2.013, 0.833, 19.094], [9.728, 0.778, 19.088], [0.833, 4.117, 17.214]]}, "run_times": ["melt and quench of 2 cells with the learned potential PET-MAD, 64 runs (170 atoms): 2,502 to 6,261 s each on 4 vCPUs (AMD EPYC, Intel Xeon).", "r²SCAN relaxation, 128 runs (170 atoms): 121 to 1,230 s each on 16 vCPUs (AMD EPYC, Intel Xeon).", "HSE06 single point, 4 runs (170 atoms): 420 to 879 s each on 16 vCPUs (AMD EPYC)."]}